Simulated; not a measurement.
{"series": "Ions by the loss of NH2 from MF2(NH2)2, in the gas", "what_changes": "the central atom, M", "about": "These values are gathered from the members' own records, and the series may have further members that aren't given here. A pair of members is compared in the methods that have both. The methods disagree on it if two put it in opposite orders, each by more than any stated margin, and it's otherwise too close to tell if one is within that margin. Signs are counted likewise. A percentage is null where the mean size is within the margin. Agreement between methods doesn't show that they're right.", "quantities": [{"quantity": "the threshold at 0 K of dissociative attachment, with the electron on what is lost, in eV", "methods_and_checks": ["A threshold is the least energy that an electron has to bring for the parts at rest, with no barrier or resonance calculated, and a negative one means that the step gives out energy. Single points in PySCF, in a triple-zeta basis with diffuse functions (quadruple zeta for CCSD(T)), on ωB97X-D3(BJ) structures, with a shared spin–orbit shift and, unless the value is vertical, zero-point energy. A member may never have been made. Each ion has the lowest form that any start reached. Other isomers weren't searched for, and may lie lower. Thresholds of attachment aren't checked against measurements."], "members": [{"member": "e⁻ + SiF2(NH2)2 → SiF2(NH2) + NH2⁻", "ωB97M-V": 4.43, "PBE0-D3(BJ)": 4.29, "r²SCAN-D4": 4.19, "B2GP-PLYP-D3(BJ)": 4.33, "CCSD(T)": 4.34}, {"member": "e⁻ + GeF2(NH2)2 → GeF2(NH2) + NH2⁻", "ωB97M-V": 3.12, "PBE0-D3(BJ)": 3.13, "r²SCAN-D4": 2.98, "B2GP-PLYP-D3(BJ)": 3.17, "CCSD(T)": 3.21}, {"member": "e⁻ + SnF2(NH2)2 → SnF2(NH2) + NH2⁻", "ωB97M-V": 2.42, "PBE0-D3(BJ)": 2.39, "r²SCAN-D4": 2.23, "B2GP-PLYP-D3(BJ)": 2.4, "CCSD(T)": 2.46}], "agreement": {"margin": 0.05, "all methods": {"on_each_member's_sign": {"agree": 3, "disagree": 0}, "on_each_pair's_order": {"agree": 3, "disagree": 0}}, "PBE0-D3(BJ) against ωB97M-V": {"on_each_member's_sign": {"agree": 3, "disagree": 0}, "on_each_pair's_order": {"agree": 3, "disagree": 0}, "mean_difference": -0.0533, "mean_absolute_difference_as_percent_of_the_mean_size": 1.8, "mean_absolute_difference_in_changes_between_members_as_percent_of_their_mean_size": 7.5}, "r²SCAN-D4 against ωB97M-V": {"on_each_member's_sign": {"agree": 3, "disagree": 0}, "on_each_pair's_order": {"agree": 3, "disagree": 0}, "mean_difference": -0.19, "mean_absolute_difference_as_percent_of_the_mean_size": 5.7, "mean_absolute_difference_in_changes_between_members_as_percent_of_their_mean_size": 5.0}, "B2GP-PLYP-D3(BJ) against ωB97M-V": {"on_each_member's_sign": {"agree": 3, "disagree": 0}, "on_each_pair's_order": {"agree": 3, "disagree": 0}, "mean_difference": -0.0233, "mean_absolute_difference_as_percent_of_the_mean_size": 1.7, "mean_absolute_difference_in_changes_between_members_as_percent_of_their_mean_size": 7.5}, "CCSD(T) against ωB97M-V": {"on_each_member's_sign": {"agree": 3, "disagree": 0}, "on_each_pair's_order": {"agree": 3, "disagree": 0}, "mean_difference": 0.0133, "mean_absolute_difference_as_percent_of_the_mean_size": 2.2, "mean_absolute_difference_in_changes_between_members_as_percent_of_their_mean_size": 9.0}}}, {"quantity": "the threshold at 0 K of dissociative ionisation, in eV", "methods_and_checks": ["A threshold is the least energy that an electron has to bring for the parts at rest, with no barrier or resonance calculated, and a negative one means that the step gives out energy. Single points in PySCF, in a triple-zeta basis with diffuse functions (quadruple zeta for CCSD(T)), on ωB97X-D3(BJ) structures, with a shared spin–orbit shift and, unless the value is vertical, zero-point energy. A member may never have been made. Each ion has the lowest form that any start reached. Other isomers weren't searched for, and may lie lower. The check that follows covers only the members that are marked as within it. On 16 measured thresholds of dissociative ionisation (of halomethanes, three hydrides and three carbonyls), ωB97M-V is off by a mean of 0.25 eV (2.1%), which passes the limit of 3% that was set beforehand, as do its trends."], "members": [{"member": "e⁻ + SiF2(NH2)2 → SiF2(NH2)⁺ + NH2 + 2 e⁻", "ωB97M-V": 12.53, "PBE0-D3(BJ)": 12.49, "r²SCAN-D4": 12.4, "B2GP-PLYP-D3(BJ)": 12.5, "CCSD(T)": 12.58}, {"member": "e⁻ + GeF2(NH2)2 → GeF2(NH2)⁺ + NH2 + 2 e⁻", "ωB97M-V": 12.28, "PBE0-D3(BJ)": 12.2, "r²SCAN-D4": 12.13, "B2GP-PLYP-D3(BJ)": 12.27, "CCSD(T)": 12.34}, {"member": "e⁻ + SnF2(NH2)2 → SnF2(NH2)⁺ + NH2 + 2 e⁻", "note": "SnF2(NH2)⁺ keeps 1 imaginary mode, of up to 148i cm⁻¹, which pushing the atoms that way didn't remove.", "ωB97M-V": 11.87, "PBE0-D3(BJ)": 11.76, "r²SCAN-D4": 11.7, "B2GP-PLYP-D3(BJ)": 11.85, "CCSD(T)": 11.94}], "agreement": {"margin": 0.05, "all methods": {"on_each_member's_sign": {"agree": 3, "disagree": 0}, "on_each_pair's_order": {"agree": 3, "disagree": 0}}, "PBE0-D3(BJ) against ωB97M-V": {"on_each_member's_sign": {"agree": 3, "disagree": 0}, "on_each_pair's_order": {"agree": 3, "disagree": 0}, "mean_difference": -0.0767, "mean_absolute_difference_as_percent_of_the_mean_size": 0.6, "mean_absolute_difference_in_changes_between_members_as_percent_of_their_mean_size": 10.6}, "r²SCAN-D4 against ωB97M-V": {"on_each_member's_sign": {"agree": 3, "disagree": 0}, "on_each_pair's_order": {"agree": 3, "disagree": 0}, "mean_difference": -0.15, "mean_absolute_difference_as_percent_of_the_mean_size": 1.2, "mean_absolute_difference_in_changes_between_members_as_percent_of_their_mean_size": 6.1}, "B2GP-PLYP-D3(BJ) against ωB97M-V": {"on_each_member's_sign": {"agree": 3, "disagree": 0}, "on_each_pair's_order": {"agree": 3, "disagree": 0}, "mean_difference": -0.02, "mean_absolute_difference_as_percent_of_the_mean_size": 0.2, "mean_absolute_difference_in_changes_between_members_as_percent_of_their_mean_size": 3.0}, "CCSD(T) against ωB97M-V": {"on_each_member's_sign": {"agree": 3, "disagree": 0}, "on_each_pair's_order": {"agree": 3, "disagree": 0}, "mean_difference": 0.06, "mean_absolute_difference_as_percent_of_the_mean_size": 0.5, "mean_absolute_difference_in_changes_between_members_as_percent_of_their_mean_size": 3.0}}}, {"quantity": "the threshold at 0 K of dissociative attachment, with the electron on what remains, in eV", "methods_and_checks": ["A threshold is the least energy that an electron has to bring for the parts at rest, with no barrier or resonance calculated, and a negative one means that the step gives out energy. Single points in PySCF, in a triple-zeta basis with diffuse functions (quadruple zeta for CCSD(T)), on ωB97X-D3(BJ) structures, with a shared spin–orbit shift and, unless the value is vertical, zero-point energy. A member may never have been made. Each ion has the lowest form that any start reached. Other isomers weren't searched for, and may lie lower. Thresholds of attachment aren't checked against measurements."], "members": [{"member": "e⁻ + SiF2(NH2)2 → SiF2(NH2)⁻ + NH2", "ωB97M-V": 3.28, "PBE0-D3(BJ)": 3.26, "r²SCAN-D4": 3.26, "B2GP-PLYP-D3(BJ)": 3.36, "CCSD(T)": 3.35}, {"member": "e⁻ + GeF2(NH2)2 → GeF2(NH2)⁻ + NH2", "ωB97M-V": 0.94, "PBE0-D3(BJ)": 0.99, "r²SCAN-D4": 0.88, "B2GP-PLYP-D3(BJ)": 1.04, "CCSD(T)": 1.1}, {"member": "e⁻ + SnF2(NH2)2 → SnF2(NH2)⁻ + NH2", "ωB97M-V": -0.15, "PBE0-D3(BJ)": -0.15, "r²SCAN-D4": -0.26, "B2GP-PLYP-D3(BJ)": -0.2, "CCSD(T)": -0.09}], "agreement": {"margin": 0.05, "all methods": {"on_each_member's_sign": {"agree": 3, "disagree": 0}, "on_each_pair's_order": {"agree": 3, "disagree": 0}}, "PBE0-D3(BJ) against ωB97M-V": {"on_each_member's_sign": {"agree": 3, "disagree": 0}, "on_each_pair's_order": {"agree": 3, "disagree": 0}, "mean_difference": 0.01, "mean_absolute_difference_as_percent_of_the_mean_size": 1.6, "mean_absolute_difference_in_changes_between_members_as_percent_of_their_mean_size": 2.0}, "r²SCAN-D4 against ωB97M-V": {"on_each_member's_sign": {"agree": 3, "disagree": 0}, "on_each_pair's_order": {"agree": 3, "disagree": 0}, "mean_difference": -0.0633, "mean_absolute_difference_as_percent_of_the_mean_size": 4.3, "mean_absolute_difference_in_changes_between_members_as_percent_of_their_mean_size": 2.6}, "B2GP-PLYP-D3(BJ) against ωB97M-V": {"on_each_member's_sign": {"agree": 3, "disagree": 0}, "on_each_pair's_order": {"agree": 3, "disagree": 0}, "mean_difference": 0.0433, "mean_absolute_difference_as_percent_of_the_mean_size": 5.3, "mean_absolute_difference_in_changes_between_members_as_percent_of_their_mean_size": 4.4}, "CCSD(T) against ωB97M-V": {"on_each_member's_sign": {"agree": 3, "disagree": 0}, "on_each_pair's_order": {"agree": 3, "disagree": 0}, "mean_difference": 0.0967, "mean_absolute_difference_as_percent_of_the_mean_size": 6.6, "mean_absolute_difference_in_changes_between_members_as_percent_of_their_mean_size": 2.9}}}]}